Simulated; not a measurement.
{"formula": "MgZnS2", "space_group": "P-4m2", "property": "point defect", "of": {"defect": "Zn vacancy"}, "method": {"name": "r²SCAN supercell at one k-point, searched from several starting structures in PBEsol, corrected for its size, and set against HSE06's band edges", "program": "VASP 6.6.1, with our DFT code for the band edges and the permittivity, and pydefect 0.10.1 for the correction", "known_error": "This sort of defect wasn't checked systematically, but donors' levels deeper than 0.1 eV were 0.4 eV from measured ones on average, and anion vacancies' 0.6 eV, and localised holes were up to 0.8 eV too deep; formation energies were 0.5 eV off for Schottky and Frenkel pairs, nearly all in halides, and a like calculation of neutral oxygen vacancies was 0.8 eV off."}, "notes": ["Charges from +4 to −2 were calculated, in a supercell of 48 atoms whose images lie 10.3 Å apart. There, at one mean-value k-point, away from Γ, VASP relaxed 38 defect structures with PBEsol, and then, with r²SCAN, the best at each charge that the defect held. A relaxation stops, often at its first step in the second functional, once it is predicted to gain under 4 meV more in the first or 8 meV in the second, and that gain is counted. One that runs out of steps may have up to 50 meV left. The size correction (after Kumagai and Oba) uses a static permittivity of 7.2 to 7.5 by axis.", "At a charge of 0 or above, the vacancy's holes can bond the anions around it in many ways. So further starting structures brought those anions together, or moved one towards the empty site. The most promising new structures, if any, were also relaxed in r²SCAN, and count where it finds them clearly lower. A still lower one isn't ruled out.", "The remaining notes are on the crystal's structure and ground state.", "The gap in r²SCAN is typically 20 to 30% too narrow, by our tests."], "caution": "Some of these results are doubtful; see the notes after them.", "values": {"host_band_gap_eV": 3.81, "stable_charges": [2, 0, -1, -2], "further_charges_may_be_stable": true, "transition_levels": [{"charges": "+2/0", "above_valence_band_eV": 0.83, "below_conduction_band_eV": 2.98}, {"charges": "0/-1", "above_valence_band_eV": null, "below_conduction_band_eV": null}, {"charges": "-1/-2", "above_valence_band_eV": 1.95, "below_conduction_band_eV": 1.86, "kind": "hole localised at the defect"}], "formation_energy_with_fermi_level_at_valence_band_top_eV": {"+4": 1.61, "+3": 1.22, "+2": 1.2, "+1": 2.62, "0": 2.86, "-1": 3.75, "-2": 5.7}, "formation_energy_with_fermi_level_in_mid_gap_eV": 1.85, "growth_for_these_energies": {"favours_the_defect": "most", "chemical_potentials_from_elements_at_0_K_eV": {"Zn": -1.96}, "in_equilibrium_with": ["the phases into which the crystal would decompose, in its place", "elemental S", "solid ZnS from the Materials Project"]}, "opposite_growth": {"chemical_potentials_from_elements_at_0_K_eV": {"Zn": 0.0}, "in_equilibrium_with": ["the phases into which the crystal would decompose, in its place", "elemental Zn"], "adds_to_formation_energy_eV": 1.96}, "unpaired_electrons": {"+2": 0, "0": 0, "-1": 1, "-2": 0}, "capture_of_a_carrier": {"charge_before": -1, "captures": "electron", "zero_phonon_line_eV": 1.86, "relaxation_energy_eV": 0.54, "mean_phonon_energy_meV": 32, "huang_rhys_factor": 16.8, "classical_barrier_to_nonradiative_capture_eV": 0.8, "emission_peak_if_radiative_eV": 1.32, "emission_width_at_300_K_eV": 0.42}}, "structure": {"cell": {"a": 3.901, "c": 5.545}, "sites": [["Mg", "1a", 0, 0, 0], ["Zn", "1c", 0.5, 0.5, 0.5], ["S", "2g", 0, 0.5, 0.2626]], "relaxed_in": "r²SCAN", "starting_structure": "a calculated one from the Materials Project"}, "ground_state": {"method": "r²SCAN", "program": "our DFT code", "energy_above_hull_meV_per_atom": 31, "magnetic_order": "none"}, "notes_on_the_results": {"notes": ["Aligned by the mean electrostatic potential, HSE06's valence-band top lies 0.46 eV below r²SCAN's, and its conduction-band bottom 0.13 eV above r²SCAN's, whose gap is 3.22 eV with the supercell's settings. Unless it is said below, a deep level stays put while those edges move, so its depth changes by that edge's shift.", "The level (+2/0) takes more than one electron at once (negative U), and there the charge +1 lies 0.59 eV higher. The level (0/−1) isn't settled, since if the localised hole comes out too deep, it comes out too near the valence band. The crossing (0/−2) doesn't depend on that, and lies 1.42 eV above the valence-band top. At the level (−1/−2) the hole is localised on a single S (one with 2 Mg and 1 Zn neighbours). Its energy is taken from the orbital that it empties, in the distorted cell with that orbital filled, since r²SCAN would spread it out, and moves with the valence-band top from r²SCAN to HSE06.", "At a charge of −2, its 4 nearest S (at first 2.35 Å away) move about 0.05 Å outwards. At a charge of 0, its 4 nearest S (at first 2.35 Å away) move by up to 0.1 Å outwards and 0.6 Å inwards, and two S have formed a bond of 2.11 Å. At a charge of +2, one S atom nearby moves 2.2 Å, into the empty site, and then has 2 S at 2.09 Å. At a charge of −1 the defect has the localised hole. 74% of its orbital is on one S. The S's bond to Zn, of 2.25 Å, lengthens by 0.11 Å, and its 2 bonds to Mg, of 2.36 Å, lengthen by 0.10 Å. The S moves 0.27 Å relative to those neighbours.", "At a charge of +4 it or the atoms near it can rearrange, but the best such structure that was found misses being stable by 0.41 eV where it comes nearest: one S atom nearby moves 2.0 Å, into the empty site, and then has 2 S at 1.99 to 2.10 Å, while one other S atom moves 1.9 Å towards the site, and 4 atoms have between them formed 3 S–S bonds of 1.99 to 2.10 Å.", "These energies put the crystal 31 meV per atom above its competing phases of other formulas, so it is taken as level with them, which narrows the chemical potentials' range or fixes them.", "At a charge of −1 the defect can capture an electron from the conduction-band bottom, which frees 1.86 eV. The atoms then move, by 2.9 amu^½ Å in mass-weighted distance, and give 0.54 eV to phonons, so the emission peaks at 1.32 eV. Of that relaxation, 0.17 eV is the correction for the cell's size, mostly for the ions' polarisation beyond it. The motion and its forces are only those within the cell. By the forces that set off that motion, the phonons' mean energy is 32 meV, and so the Huang–Rhys factor is 17. That makes the band 0.31 eV wide at half its height in the cold, and 0.42 eV at 300 K. The two states' parabolas cross 0.80 eV up, which is the classical barrier to capture without light. Any error in HSE06's gap passes into these energies. Stiff modes rule the phonons' mean energy, so the Huang–Rhys factor is a lower bound. In our tests in GaN, this method's emission peaks were 0.15 to 0.9 eV too low.", "With the Fermi level at the valence-band top, Mg on Zn's site and a distant vacancy of Mg together cost 0.6 eV less, so there this vacancy may turn into such a pair.", "These numbers aren't settled, and are only for information. Counted from the valence-band top, the runs put the level (0/−1) at 0.89 eV.", "With the Fermi level less than 0.96 eV below the conduction-band bottom its energy is below zero, so it would form until it had pushed the Fermi level back.", "The size correction reaches 3.4 eV, so the energy at a charge of +4 and +3 is less sure. Only the nearest neighbours are listed, so longer bonds may be left out. HSE06 often makes so wide a gap too narrow, by a few tenths of an eV or, in the widest, by over 2 eV, so levels may lie further from one edge or both than is given, and one just inside the true gap may be missed. The edges' error also passes into the formation energies of charged states, and of those with a shallow or localised carrier."]}, "run_times": {"this_property": ["Our DFT code, r²SCAN single point (4 atoms, 96 k-points): 4 s on 4 vCPUs (AMD EPYC).", "Our DFT code, HSE06 single point (4 atoms, 64 k-points): 4 s on 16 vCPUs (AMD EPYC).", "Our DFT code, r²SCAN single point with band energies (4 atoms, 216 k-points, bands at 4 k-points): 5 s on 4 vCPUs (Intel Xeon 6975P-C).", "Our DFT code, r²SCAN DFPT Γ-point phonons, permittivity and Born charges with their ground state (4 atoms, 96 k-points, further k-points of its own for the field's response): 24 s on 4 vCPUs (Intel Xeon 6975P-C).", "pydefect, finite-size charge corrections, 46 runs: 1 to 3 s each on 4 vCPUs, summing to 94 s.", "Its runs, timed or not, include those on the perfect crystal, and any on an element, but not those behind its hull of competing phases."]}}